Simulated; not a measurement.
{"formula": "NdPtAl", "space_group": "Pnma", "property": "electron–phonon coupling and superconductivity", "method": {"name": "Harmonic phonons and their coupling to the electrons by linear response in r²SCAN, without spin–orbit coupling, and then the isotropic Eliashberg equations, with an assumed μ* of 0.13, the conventional value (arXiv:cond-mat/9604124), which we take at the phonons' root mean square energy", "program": "our DFT code", "known_error": "In our tests on 39 superconductors it gave 0.3 to 5.5 times the measured transition temperature, and typically 1.3 times, on 20 its λ was typically 1.5 times the value inferred from experiment, and a few metals that hardly superconduct, or don't, got transitions of up to 12 K, but no crystal in those tests has 4f moments."}, "notes": ["The mesh of phonons stands for a supercell 12 Å wide. The electrons' smearing of 0.4 eV, with which the phonons were calculated, can hide a weak charge-density wave. For the sums over the Fermi surface, the phonons and their coupling were interpolated onto a much denser mesh.", "With an eighth of the points on the mesh for the Fermi surface, λ comes out within 1%, and the transition within 0.1 K. The full mesh's density of states is within 3% of the converged one. The phonons' own mesh wasn't refined. At q = (0, 0, 0.5), q = (0, 0.5, 0.5), q = (0.5, 0, 0.5) and q = (0.5, 0.5, 0.5) in the reciprocal axes of the cell that is given, where a distortion would double the primitive cell, the phonons are merely interpolated, so an instability there could be missed.", "The 4f moments of Nd, which would break the pairs and could remove any transition, are left out. Spin–orbit coupling is left out, which may matter with Pt.", "Our own script gets the gap at 0 K, which is Δ and not 2Δ, from the isotropic transition by Mitrović's fit, the coherence length from that gap, and the penetration depth from λ and the plasma energy, as means over directions for a crystal without defects.", "The remaining notes are on the crystal's structure and ground state.", "Nd is calculated as trivalent, with its 4f electrons held in the core, so their moment and levels are left out. Its PAW file is pslibrary's, regenerated with an added f projector that was set by agreement with VASP.", "The ground state's values with spin–orbit coupling are our DFT code's without it, plus the changes that VASP finds in r²SCAN, since our DFT code can't add it with our PAW files that hold 4f electrons in the core."], "caution": "The crystal's structure or ground state is in some doubt; see the notes after the results.", "structure": {"cell": {"a": 7.159, "b": 4.493, "c": 7.804}, "sites": [["Nd", "4c", 0.0305, 0.25, 0.1809], ["Pt", "4c", 0.2831, 0.25, 0.8869], ["Al", "4c", 0.1427, 0.25, 0.5664]], "relaxed_in": "r²SCAN", "starting_structure": "a calculated one from the Materials Project"}, "values": {"electron_phonon_coupling_lambda": 0.58, "lambda_by_the_element_that_moves": {"Nd": 0.22, "Pt": 0.28, "Al": 0.09}, "three_lowest_branches_share_of_lambda_percent": 28, "most_strongly_coupled_share_of_the_zone_that_gives_half_of_lambda_percent": 40, "superconducting_temperature_without_4f_moments_K": 1.5, "superconducting_temperature_at_other_mu_star_without_4f_moments_K": {"0.10": 2.2, "0.16": 0.91}, "superconducting_temperature_anisotropic_without_4f_moments_K": 1.5, "superconducting_temperature_by_mcmillans_formula_without_4f_moments_K": 1.7, "superconducting_temperature_by_allen_and_dynes_formula_without_4f_moments_K": 1.7, "superconducting_gap_without_4f_moments_meV": 0.23, "gap_spread_without_4f_moments_percent": 28, "london_penetration_depth_without_4f_moments_nm": 76, "coherence_length_without_4f_moments_nm": 220, "sommerfeld_coefficient_with_phonon_enhancement_mJ_per_K2_per_mol_of_formula_units": 7.0, "states_of_both_spins_at_fermi_level_per_eV_per_atom": 0.62, "plasma_energy_eV": 3.3, "root_mean_square_fermi_speed_1e6_m_per_s": 0.37, "coupling_weighted_logarithmic_mean_phonon_energy_meV": 10, "coupling_weighted_root_mean_square_phonon_energy_meV": 15, "lambda_times_mean_square_phonon_energy_meV2": 120, "phonon_energy_below_which_half_of_lambda_lies_meV": 9.8, "highest_phonon_energy_meV": 34}, "ground_state": {"method": "r²SCAN", "program": "our DFT code", "energy_above_hull_meV_per_atom": 0, "magnetic_order_without_4f_moments": "none"}, "notes_on_the_results": {"notes": ["The anisotropic transition temperature is from equations that let the gap vary over the Fermi surface, and follow the density of states away from the Fermi level. At a quarter of that temperature, the middle 90% of the states at the Fermi level have gaps of 0.20 to 0.27 meV, a spread of 28% of their mean.", "The remaining notes are on the crystal's structure and ground state.", "Learned potentials relaxed some other structures of this formula and put them higher, and DFT didn't calculate them, so one may still be lower."]}, "run_times": {"this_property": ["Our DFT code, r²SCAN single point (12 atoms, 54 k-points): 8 s on 4 vCPUs (AMD EPYC).", "Our DFT code, r²SCAN single point (12 atoms, 360 k-points): 11 s on 16 vCPUs (AMD EPYC).", "Our DFT code, r²SCAN relaxation (12 atoms, 160 k-points, 4 steps): 11 s on 16 vCPUs (AMD EPYC).", "Our DFT code, r²SCAN DFPT electron–phonon coupling with its ground state, Boltzmann resistivity and Eliashberg equations (12 atoms, 216 k-points, 8-point q-mesh, 4,096-point fine k- and q-mesh): 58 min on 60 vCPUs (Intel Xeon).", "Together these used 58 vCPU-hours."]}}